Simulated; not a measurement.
{"formula": "AmAt2·2H2O", "space_group": "C2/c", "property": "relaxed structure and formation energy", "method": {"name": "r²SCAN", "program": "dft", "known_error": "On compounds of Pa to Cm in our tests, with or without rVV10, it missed over 50 measured formation enthalpies by 0.07 to 0.08 eV per atom and 147 volumes by 2.2% on average."}, "notes": ["DFT took every step of the relaxation. No distortion of lower symmetry was looked for, except any that an order of spins or orbitals brings, so the crystal may be unstable against one.", "The values with spin–orbit coupling rest on a further run, with no atom moved and the spins started along c. All the others leave it out. With Pa to Cm we haven't tested the coupling's effect on the formation energy against measurement, and it can differ much between functionals and between programs.", "The hull is built from a list of measured and predicted phases of these elements, in the same method. Most of those were relaxed by a learned potential and then loosely by DFT, which in a few left the potential's cell as it was.", "The density takes Am's mass number as 243.", "The formation energy leaves out zero-point energy, which matters with so much hydrogen.", "A label such as H1 counts that element's sites, in the structure's order.", "Our list of phases has no other structure of this formula, so none was compared.", "Nearly all the compounds of Am and At from which the hull is built are copies of like elements' compounds, so a missing competing phase is likelier than usual.", "Spin–orbit coupling, left out unless a result names it, is strong in At. In our r²SCAN tests it raised four astatides' formation energies by 0.2 eV per At atom, lowered KAtF₄'s by as much, and narrowed the astatides' gaps by up to 0.9 eV.", "A partly filled 5f shell has several states in r²SCAN, and a calculation can end in one that is up to 0.1 eV per atom above the lowest, with another gap and another ranking of the magnetic orders. In our tests against measurement, r²SCAN bound trivalent americium too weakly, by about 0.8 eV for each Am atom, and tetravalent by 0.4. So it can make americium divalent where it really isn't.", "The moments on americium are the spins alone, without the orbital moment. In trivalent americium, the usual kind, the orbital moment cancels the spin, so americium may really have no moment.", "Its two gaps alone don't show whether spin–orbit coupling has inverted the bands.", "With spin–orbit coupling a gap in r²SCAN is usually too narrow, unless the bands are inverted, so it needn't be nearer the real one than the gap without.", "r²SCAN can choose the wrong magnetic order, or give one to a crystal that really has none."], "caution": "Some of these results are doubtful; see the notes after them.", "values": {"formation_energy_eV_per_atom": -1.165, "energy_above_hull_meV_per_atom": 26, "band_gap_eV": 0.65, "gap_is_direct": true, "least_direct_gap_eV": 0.65, "density_g_per_cm3": 7.08, "volume_Å3_per_atom": 18.23, "magnetic_order": "ferromagnetic", "kind_of_order_is_decided_in_this_method": false, "net_moment_μB_per_formula_unit": 7.0, "formation_energy_with_spin_orbit_eV_per_atom": -1.09, "band_gap_with_spin_orbit_eV": 0.1, "dimensions_of_bonding": 3, "is_polar": false, "nearest_neighbours_Å": {"O–H": 0.98, "H–At": 2.72, "Am–O": 2.73}, "neighbours": {"Am": "4 O (2 at 2.73 and 2 at 2.75 Å) and 6 At (2 at 3.55, 2 at 3.65 and 2 at 3.89 Å)", "O": "2 H at 0.98 Å (104° apart) and 2 Am at 2.73 and 2.75 Å (Am–O–Am 108°)", "H1": "1 O at 0.98 Å", "H2": "1 O at 0.98 Å", "At": "2 H at 2.72 and 2.78 Å (62° apart) and 3 Am (1 at 3.55, 1 at 3.65 and 1 at 3.89 Å)"}, "lowest_mixture_of_other_formulas": [{"formula": "AmAt3·9H2O", "space_group": "Pmmn", "share_of_atoms": 0.615, "formation_energy_eV_per_atom": -1.078, "structure_is_by_analogy": true}, {"formula": "Am2At5", "space_group": "P2_1/m", "share_of_atoms": 0.167, "formation_energy_eV_per_atom": -1.269, "structure_is_by_analogy": true}, {"formula": "AmOAt", "space_group": "P4/nmm", "share_of_atoms": 0.131, "formation_energy_eV_per_atom": -2.416, "structure_is_by_analogy": true}, {"formula": "H2", "share_of_atoms": 0.087}], "energy_above_that_mixture_meV_per_atom": 26}, "structure": {"cell": {"a": 10.919, "b": 7.59, "c": 8.416, "beta": 109.83}, "sites": [["Am", "4e", 0, 0.0942, 0.25], ["O", "8f", 0.0117, 0.1994, 0.9451], ["H", "8f", 0.062, 0.276, 0.613], ["H", "8f", 0.0878, 0.2733, 0.9573], ["At", "8f", 0.2057, 0.4692, 0.3357]], "relaxed_in": "r²SCAN", "before_relaxation": {"source": "a guess, made by putting other elements into another crystal's structure, with its cell estimated from like compounds, by learned potentials and a fit to DFT's volumes", "left_out_as_compressed": true, "compared_with": "the relaxed cell, which is over 3% larger"}}, "notes_on_the_results": {"notes": ["Through its 4 O, Am shares edges with 2 Am. That count leaves out At.", "The formation energy is relative to distorted double hcp Am (antiferromagnetic in r²SCAN, unlike the real metal), O₂ molecules, H₂ molecules and solid At₂ (a calculated form, as the solid has never been made).", "The relaxed crystal is itself among the listed phases, one built by analogy with a form of BaO₂H₄I₂.", "Astatine and americium have no stable isotopes, so this crystal is radioactive.", "The magnetic order is undecided, since the lowest states are too close to rank with confidence.", "The gap depends on the order: in r²SCAN and on the same k-points, another state, with opposed spins and no net moment, has a gap that is 0.21 eV wider.", "The band gap is direct, at Γ. Both edges of the gap belong to the majority spin. r²SCAN puts the filled 5f levels of americium too high and the empty ones too low, so the real gap may be much wider than r²SCAN's."]}, "run_times": {"relaxation_and_ground_state": ["r²SCAN single point (18 atoms, 30 k-points, spin-polarised): 33 s on 4 vCPUs (AMD EPYC).", "r²SCAN single point, 17 runs (spin-polarised): from 8 s (18 atoms, 48 k-points, light settings) to 49 s (36 atoms, 72 k-points) on 16 vCPUs (AMD EPYC), summing to 6.5 min.", "r²SCAN relaxation (18 atoms, 75 k-points, spin-polarised, 22 steps): 2.9 min on 16 vCPUs (AMD EPYC).", "r²SCAN single point with band energies, 3 runs (18 atoms, spin-polarised): from 15 s (45 k-points, bands at 12 k-points) to 37 s (144 k-points, bands at 114 k-points) on 16 vCPUs (AMD EPYC), summing to 81 s.", "r²SCAN+SOC single point with band energies, 2 runs (18 atoms, 45 k-points): 73 s (bands at 12 k-points) and 4.5 min (with a search for the band edges over many further k-points) on 16 vCPUs (AMD EPYC).", "Together these used 4.4 vCPU-hours."]}}